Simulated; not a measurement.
{"series": "Capture at the (-2/-3) level of Cu on a group-IV site, in several hosts", "what_changes": "the host", "about": "These values are gathered from the members' own records, and the series may have further members that aren't given here. A pair of members is compared in the methods that have both. The methods disagree on it if two put it in opposite orders, each by more than any stated margin, and it's otherwise too close to tell if one is within that margin. Signs are counted likewise. A percentage is null where the mean size is within the margin. Agreement between methods doesn't show that they're right.", "quantities": [{"quantity": "the level above the valence band, in eV", "methods_and_checks": ["DFT, in supercells of 120 to 224 sites, with the screened hybrid HSE06, r²SCAN with 1/ε∞ of exact exchange (DD-r²SCAN), the middle-range hybrid HISS and plain r²SCAN. Each has its own band edges and its own curves, along the line between the two charges' minima. A small v is a vacancy. HSE06's levels passed their lab check, missing 55 measured ones, mostly in Si, Ge and GaN, by 0.13 eV on average (10% of the gap), while HISS's and r²SCAN's failed it. HSE06's differences within a host missed by 0.14 eV, nearly their own mean size, its only three in oxides were about 0.4 eV too shallow, and no gate oxide or silicon nitride was checked."], "members": [{"member": "Cu_Ge in germanium", "note": "It's outside the gap in r²SCAN.", "HSE06": 0.6, "DD-r²SCAN": 0.58, "HISS": 0.73, "r²SCAN": 0.49}, {"member": "Cu_Si in SiGe, ordered as zinc blende (the real alloy is random)", "note": "It's outside the gap in r²SCAN.", "HSE06": 1.04, "DD-r²SCAN": 1.03, "HISS": 1.22, "r²SCAN": 0.87}, {"member": "Cu_Si in 4H-SiC", "note": "It lies on the hexagonal site of Si.", "HSE06": 2.76, "DD-r²SCAN": 2.93, "HISS": 3.08, "r²SCAN": 2.36}], "agreement": {"margin": 0.03, "all methods": {"on_each_member's_sign": {"agree": 3, "disagree": 0}, "on_each_pair's_order": {"agree": 3, "disagree": 0}}, "DD-r²SCAN against HSE06": {"on_each_member's_sign": {"agree": 3, "disagree": 0}, "on_each_pair's_order": {"agree": 3, "disagree": 0}, "mean_difference": 0.0467, "mean_absolute_difference_as_percent_of_the_mean_size": 4.5, "mean_absolute_difference_in_changes_between_members_as_percent_of_their_mean_size": 8.8}, "HISS against HSE06": {"on_each_member's_sign": {"agree": 3, "disagree": 0}, "on_each_pair's_order": {"agree": 3, "disagree": 0}, "mean_difference": 0.21, "mean_absolute_difference_as_percent_of_the_mean_size": 14.3, "mean_absolute_difference_in_changes_between_members_as_percent_of_their_mean_size": 8.8}, "r²SCAN against HSE06": {"on_each_member's_sign": {"agree": 3, "disagree": 0}, "on_each_pair's_order": {"agree": 3, "disagree": 0}, "mean_difference": -0.227, "mean_absolute_difference_as_percent_of_the_mean_size": 15.5, "mean_absolute_difference_in_changes_between_members_as_percent_of_their_mean_size": 13.4}}}, {"quantity": "the mean of the two charges' relaxation energies, in eV", "methods_and_checks": ["DFT, in supercells of 120 to 224 sites, with the screened hybrid HSE06, r²SCAN with 1/ε∞ of exact exchange (DD-r²SCAN), the middle-range hybrid HISS and plain r²SCAN. Each has its own band edges and its own curves, along the line between the two charges' minima. A small v is a vacancy. These missed their lab check: 20 in HSE06, mostly in GaN, were too large by 0.17 eV on average (53% of their mean), as an offset and not a factor, though changes within a host were good to 28%."], "members": [{"member": "Cu_Ge in germanium"}, {"member": "Cu_Si in SiGe, ordered as zinc blende (the real alloy is random)", "DD-r²SCAN": 0.1, "HISS": 0.13}, {"member": "Cu_Si in 4H-SiC", "note": "It lies on the hexagonal site of Si.", "HSE06": 0.26, "DD-r²SCAN": 0.26, "HISS": 0.29, "r²SCAN": 0.23}]}, {"quantity": "the classical barrier to capturing an electron, in eV, where the level is in the gap and the curves give one under 2.5", "methods_and_checks": ["DFT, in supercells of 120 to 224 sites, with the screened hybrid HSE06, r²SCAN with 1/ε∞ of exact exchange (DD-r²SCAN), the middle-range hybrid HISS and plain r²SCAN. Each has its own band edges and its own curves, along the line between the two charges' minima. A small v is a vacancy. These missed their lab check: half of 16 in HSE06 were 0.12 to 2.3 eV where the measured activation energy is under 0.09, so a high one doesn't show that the real capture is slow."], "members": [{"member": "Cu_Ge in germanium", "HSE06": 0.03, "DD-r²SCAN": 0.01}, {"member": "Cu_Si in SiGe, ordered as zinc blende (the real alloy is random)", "HSE06": 0.01, "DD-r²SCAN": 0.0, "HISS": 0.0}, {"member": "Cu_Si in 4H-SiC", "note": "It lies on the hexagonal site of Si.", "HSE06": 0.01, "DD-r²SCAN": 0.09, "r²SCAN": 0.0}]}, {"quantity": "the classical barrier to capturing a hole, in eV, where the level is in the gap and the curves give one under 2.5", "methods_and_checks": ["DFT, in supercells of 120 to 224 sites, with the screened hybrid HSE06, r²SCAN with 1/ε∞ of exact exchange (DD-r²SCAN), the middle-range hybrid HISS and plain r²SCAN. Each has its own band edges and its own curves, along the line between the two charges' minima. A small v is a vacancy. These missed their lab check: half of 16 in HSE06 were 0.12 to 2.3 eV where the measured activation energy is under 0.09, so a high one doesn't show that the real capture is slow."], "members": [{"member": "Cu_Ge in germanium", "note": "HSE06's, DD-r²SCAN's and HISS's rest on an extended curve."}, {"member": "Cu_Si in SiGe, ordered as zinc blende (the real alloy is random)", "note": "HSE06's, DD-r²SCAN's and HISS's rest on an extended curve."}, {"member": "Cu_Si in 4H-SiC", "note": "It lies on the hexagonal site of Si. HSE06's is over 2.5."}]}]}